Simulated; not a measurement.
{"formula": "Sc4S", "space_group": "R-3m", "property": "a calculation that gave no result", "of": {"calculation": "magnetocrystalline anisotropy", "settings": {"functional": "r2SCAN", "self-consistent": false}}, "method": {"name": "magnetocrystalline anisotropy, for the crystal as relaxed in r²SCAN", "program": "dft"}, "notes": ["The remaining notes are on the crystal's structure and ground state.", "r²SCAN can give a metal moments that are too large, or that the real one lacks, and can choose the wrong order."], "structure": {"cell": {"a": 3.438, "c": 33.465}, "sites": [["Sc", "6c", 0, 0, 0.2056], ["Sc", "6c", 0, 0, 0.381], ["S", "3a", 0, 0, 0]], "relaxed_in": "r²SCAN", "starting_structure": "a calculated one from the Alexandria database"}, "ground_state": {"method": "r²SCAN", "program": "dft", "energy_above_hull_meV_per_atom": 63, "magnetic_order": "antiferromagnetic"}, "notes_on_the_results": {"notes": ["The anisotropy is not settled, since the spins' response to spin–orbit coupling could not be solved."]}, "run_times": {"this_calculation": ["r²SCAN single point with force-theorem magnetic anisotropy, stopped by an error (10 atoms, 256 k-points, spin-polarised): 51 s on 16 vCPUs (AMD EPYC)."]}}